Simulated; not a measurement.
{"formula": "TlScSnS3", "space_group": "Cmcm", "property": "relaxed structure and formation energy", "method": {"name": "r²SCAN+rVV10", "program": "our DFT code", "known_error": "On layered crystals in our tests, it missed measured formation enthalpies by 0.08 eV per atom and volumes by 1.9% on average. Its competing phases and elements may have used any of our builds. Put on one zero, their energies agreed within 0.13 meV per atom in nine of ten, but about one magnetic run in fifty ended in another state."}, "notes": ["A learned potential took the relaxation's first steps, and DFT finished it. No distortion of lower symmetry was looked for, except any that an order of spins or orbitals brings, so the crystal may be unstable against one.", "The values with spin–orbit coupling rest on a further run, with no atom moved. All the others leave it out. In our tests on six compounds, our DFT code and VASP differed by 0.01 eV per atom on average in the coupling's effect on the formation energy.", "The hull is built from a list of measured and predicted phases of these elements, in the same method. Most of those were relaxed by a learned potential and then loosely by DFT, which in a few left the potential's cell as it was.", "In our tests the cohesive energies of 22 transition metals missed by 0.4 eV per atom on average, and a compound carries its elements' errors in proportion.", "Without spin–orbit coupling, which lowers free atoms of Tl, Pb, Bi and Po, the cohesive energy is too high.", "A label such as S1 counts that element's sites, in the structure's order.", "Our list of phases has no other structure of this formula, so none was compared.", "Without spin–orbit coupling, a narrow gap in r²SCAN+rVV10 of a compound of Sb, Te, Hg or Tl can be too wide as well as too narrow.", "With spin–orbit coupling a gap in r²SCAN+rVV10 is usually too narrow, so it needn't be nearer the real one than the gap without."], "caution": "Some of these results are doubtful; see the notes after them.", "structure": {"cell": {"a": 3.727, "b": 16.279, "c": 10.535}, "sites": [["Tl", "4c", 0, 0.3054, 0.25], ["Sc", "4a", 0, 0, 0], ["Sn", "4c", 0, 0.6273, 0.25], ["S", "4c", 0, 0.0173, 0.25], ["S", "8f", 0, 0.3923, 0.0096]], "relaxed_in": "r²SCAN+rVV10", "before_relaxation": {"source": "a calculated one from the Open Quantum Materials Database", "space_group": "Cmcm", "cell": {"a": 3.783, "b": 17.283, "c": 10.361}, "sites": [["Tl", "4c", 0, 0.3045, 0.25], ["Sc", "4a", 0, 0, 0], ["Sn", "4c", 0, 0.6269, 0.25], ["S", "4c", 0, 0.0235, 0.25], ["S", "8f", 0, 0.3987, 0.0178]]}}, "values": {"formation_energy_eV_per_atom": -1.123, "energy_above_hull_meV_per_atom": 123, "cohesive_energy_eV_per_atom": 4.33, "band_gap_eV": 0.56, "gap_is_direct": false, "least_direct_gap_eV": 1.37, "density_g_per_cm3": 4.82, "volume_Å3_per_atom": 26.63, "magnetic_order": "none", "formation_energy_with_spin_orbit_eV_per_atom": -1.099, "band_gap_with_spin_orbit_eV": 0.39, "least_direct_gap_with_spin_orbit_eV": 1.3, "dimensions_of_bonding": 2, "is_polar": false, "nearest_neighbours_Å": {"Sc–S": 2.56, "Sn–S": 2.58, "Tl–S": 2.9}, "neighbours": {"Tl": "2 S at 2.90 Å (122° apart), 2 Sn at 3.45 Å and 2 Tl at 3.73 Å", "Sc": "6 S (4 at 2.56 and 2 at 2.65 Å) [ScS₆ octahedron, angles 87 to 93°]", "Sn": "4 S (2 at 2.58 and 2 at 2.75 Å) and 2 Tl at 3.45 Å [SnS₄, all to one side, with angles of 85, 92 and 167°]", "S1": "2 Sn at 2.58 Å and 2 Sc at 2.65 Å", "S2": "2 Sc at 2.56 Å, 1 Sn at 2.75 Å and 1 Tl at 2.90 Å"}, "shortest_distances_of_other_pairs_Å": {"Sc–Sc": 3.73, "Sn–Sn": 3.73, "Sc–Sn": 3.83}, "lowest_mixture_of_other_formulas": [{"formula": "TlScS2", "space_group": "P6_3/mmc", "share_of_atoms": 0.667, "formation_energy_eV_per_atom": -1.608, "structure_is_from": "the Materials Project"}, {"formula": "SnS", "space_group": "Pnma", "share_of_atoms": 0.333, "formation_energy_eV_per_atom": -0.522, "structure_is_from": "the Materials Project"}], "energy_above_that_mixture_meV_per_atom": 123}, "notes_on_the_results": {"notes": ["With a gap as narrow as this crystal's, r²SCAN+rVV10 can put the wrong valley lowest, as it does in Ge.", "Through its 6 S, Sc shares edges with 2 Sc and 4 Sn, and corners with 2 Sc (Sc–S–Sc 168°). Through its 4 S, Sn shares edges with 4 Sc, and corners with 2 Sn (Sn–S–Sn 92°). That count leaves out Tl.", "The strongest bonds, judged by their lengths, form layers, and the shortest contact between those is Tl–Sn at 3.45 Å.", "The formation energy is relative to hcp Tl, hcp Sc (ferromagnetic in r²SCAN+rVV10, unlike the real metal; the moments lower that metal by about 40 meV per Sc atom), grey Sn and orthorhombic S₈.", "No moments survive from a start with parallel spins.", "The band gap is indirect, from a point near k = (0.11, 1, 0) to the zone-boundary point k = (0.5, 0.5, 0). The least direct gap lies at a point near k = (0.44, 0.33, 0). Here k is in the reciprocal axes of the conventional cell."]}, "run_times": {"relaxation_and_ground_state": ["The learned potential PET-MAD, first guess at the structure, which DFT may not use (12 atoms): 12 s on 4 vCPUs (AMD EPYC).", "Our DFT code, r²SCAN+rVV10 single point, 3 runs (12 atoms): from 5 s (40 k-points) to 10 s (160 k-points) on 4 vCPUs (AMD EPYC), summing to 25 s.", "Our DFT code, r²SCAN+rVV10 relaxation, 2 runs (12 atoms): 18 s (81 k-points, 8 steps) and 25 s (120 k-points, 2 steps) on 16 vCPUs (Intel Xeon).", "Our DFT code, r²SCAN+rVV10 single point with band energies, 2 runs (12 atoms, 80 k-points): 6 s (bands at 100 k-points) and 7 s (bands at 41 k-points) on 16 vCPUs.", "Our DFT code, r²SCAN+rVV10+SOC single point with band energies, 2 runs (12 atoms, 40 k-points): 11 s (bands at 13 k-points) and 42 s (with a search for the band edges over many further k-points) on 16 vCPUs (Intel Xeon).", "Together these used 32 vCPU-minutes."]}}